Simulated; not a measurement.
{"material": "amorphous Mg₀.₆La₀.₄O₁.₂ on monolayer MoSe₂", "family": "amorphous insulators on monolayer channels", "design": {"channel": "MoSe2", "host": "Mg", "guest": "La", "share": 0.4, "nitrogen": 0}, "what": "one periodic stack of amorphous Mg₀.₆La₀.₄O₁.₂ and monolayer MoSe₂, with two interfaces", "formula": "La24Mg36Mo12H8O76Se24", "method": "A stack is periodic, with one perfect trigonal prismatic sheet of 12 formula units between the two faces of a film of the insulator. The film was melted and quenched alone by the learned potential PET-MAD, with every mass set to 25 u, and four hydrogens on each face, which extra anions balance (two H₂O in an oxide). Restraints kept it within 21 Å, the anions apart, and each hydrogen on an anion near its face. That potential, with D3's dispersion, laid the sheet on the film and set the stack's height. Then r²SCAN+rVV10 relaxed its atoms for up to about eight steps at Γ, and r²SCAN at one other k-point lined up the sheet and the film's middle by the potentials at their atoms. The insulator's edges are medians over 6 cells of the glass alone, which PET-MAD quenched and r²SCAN relaxed. They are from PBE0 with 1/ε∞ of exact exchange, in one snapshot of PET-MAD's zero-point and 300 K vibrations. The sheet is cut from the 2H crystal, as r²SCAN+rVV10 relaxes that. Its edges are the free sheet's in HSE06, each moved as spin–orbit coupling moves r²SCAN's. The code is our DFT code, but for the crystal, the spin–orbit shifts and the glass's ε∞, which are VASP's.", "check_against_measurements": {"summary": "This method failed its check, against 20 barriers for holes by photoemission on MoS₂ and WS₂ of one or more layers. A change of insulator was 1.31 eV off (root mean square), where 0.5 was allowed and predicting no change gives 1.28. The values were 1.0 eV off, and the worst, one each of TiO₂ and ZnO, 2.5 eV. Three changes of channel on silica were 0.95 eV off, against 0.57. Six conduction edges by internal photoemission were from 0.4 eV too low to 1.4 eV too high. These figures are from before hydrogen was tethered to the anions in the melt. The channel's gap, which the barrier for electrons subtracts, is unchecked, as are the density, the permittivity and the bonds.", "properties": {}}, "caveats": ["The barriers rest on the dipoles of the film's faces, which the potential and the assumed amount of hydrogen set, and the standard errors leave that out. The potential feels no long-range field, and nothing keeps a film unpolarised. So a stack's barriers are for the film's middle, between faces whose own can differ by 2 eV. An insulator that is grown on a sheet may meet it quite differently, and its screening of the sheet's gap isn't included.", "A stack has a gap if r²SCAN gives it over 0.3 eV at its one k-point. The others are averaged in, and the mean is unsound if they are the majority.", "By our own rule, a cell is partly crystallised if its cations' strongest Bragg peak is over half a perfect crystal's. Glassy ones have 0.15 to 0.4 of it, and some lie between.", "The hybrid's gaps of these glasses can miss those of real films by about 2 eV either way. Silica's is 9.9 eV against a measured 8.9 (Afanas'ev and Stesmans, 2000).", "The quick quench leaves defects in some films, such as molecules of water, or silicon with under four anions."], "this_stack": {"electron_barrier_ev": 3.051, "hole_barrier_ev": 0.545, "r2scan_gap_at_one_k_point_ev": 0.85}, "mean_of_all_stacks": {"electron_barrier_ev": 3.105, "hole_barrier_ev": 0.489, "percent_with_a_gap": 100.0}, "partly_crystallised": false, "strongest_bragg_peak_of_the_cations": 0.175, "closest_pair_across_without_hydrogen": {"atoms": "Se–O", "angstrom": 2.98}, "hydrogens_on_no_anion": 0, "oxygens_with_two_or_more_hydrogens": 0, "quench_ps": 15.6, "structure_from_learned_potential": {"lattice_angstrom": [[11.46, 0.0, 0.0], [-5.73, 9.924, 0.0], [0.0, 0.0, 26.769]], "sites_fractional": [["Mo", 0.1878, 0.6716, 0.0563], ["Se", 0.8561, 0.3401, 0.9943], ["Se", 0.8542, 0.3383, 0.1185], ["Mo", 0.3553, 0.0081, 0.0563], ["Se", 0.0214, 0.6717, 0.9944], ["Se", 0.0228, 0.6726, 0.1181], ["Mo", 0.1891, 0.1724, 0.0566], ["Se", 0.8554, 0.8382, 0.9948], ["Se", 0.8593, 0.842, 0.1175], ["Mo", 0.3534, 0.5031, 0.0576], ["Se", 0.0228, 0.1734, 0.9946], ["Se", 0.0219, 0.172, 0.1181], ["Mo", 0.5215, 0.8395, 0.0562], ["Se", 0.1892, 0.5051, 0.9952], ["Se", 0.1879, 0.5063, 0.1194], ["Mo", 0.5221, 0.3393, 0.0574], ["Se", 0.1889, 0.0067, 0.994], ["Se", 0.1886, 0.0061, 0.1185], ["Mo", 0.6912, 0.6722, 0.0578], ["Se", 0.3559, 0.3395, 0.9953], ["Se", 0.3542, 0.3376, 0.1193], ["Mo", 0.856, 0.0068, 0.0558], ["Se", 0.5241, 0.6697, 0.9975], ["Se", 0.5211, 0.6722, 0.1183], ["Mo", 0.6885, 0.1743, 0.0557], ["Se", 0.3545, 0.8403, 0.9948], ["Se", 0.3548, 0.8406, 0.1166], ["Mo", 0.8554, 0.5052, 0.0569], ["Se", 0.5217, 0.1745, 0.9945], ["Se", 0.5225, 0.1723, 0.1186], ["Mo", 0.024, 0.8397, 0.0561], ["Se", 0.6886, 0.5061, 0.9959], ["Se", 0.6895, 0.5057, 0.1195], ["Mo", 0.0215, 0.3394, 0.0569], ["Se", 0.6875, 0.0053, 0.9937], ["Se", 0.6885, 0.0078, 0.1164], ["Mg", 0.6933, 0.8693, 0.4517], ["O", 0.2991, 0.6969, 0.354], ["La", 0.8714, 0.4597, 0.3723], ["O", 0.5051, 0.9091, 0.6476], ["O", 0.0943, 0.3798, 0.298], ["La", 0.7677, 0.486, 0.7167], ["La", 0.8382, 0.7265, 0.6102], ["O", 0.8981, 0.9717, 0.7639], ["Mg", 0.2724, 0.9909, 0.4363], ["Mg", 0.6266, 0.7347, 0.2687], ["Mg", 0.9753, 0.9048, 0.8133], ["O", 0.8548, 0.9601, 0.492], ["Mg", 0.7574, 0.4749, 0.5168], ["O", 0.3433, 0.5414, 0.5956], ["O", 0.3859, 0.7909, 0.2323], ["Mg", 0.9143, 0.3227, 0.2667], ["O", 0.1256, 0.1641, 0.5512], ["O", 0.9503, 0.2607, 0.7639], ["Mg", 0.4596, 0.885, 0.4899], ["Mg", 0.4358, 0.6201, 0.7708], ["La", 0.5304, 0.4194, 0.8189], ["Mg", 0.2517, 0.8112, 0.7863], ["O", 0.5635, 0.4112, 0.5077], ["O", 0.8043, 0.7828, 0.2995], ["Mg", 0.2199, 0.222, 0.4852], ["Mg", 0.7417, 0.8769, 0.3525], ["Mg", 0.6423, 0.0963, 0.683], ["O", 0.7154, 0.4374, 0.8727], ["O", 0.7502, 0.3474, 0.5668], ["O", 0.324, 0.6974, 0.8028], ["O", 0.7686, 0.2603, 0.3183], ["Mg", 0.7518, 0.0232, 0.7662], ["O", 0.7051, 0.2839, 0.6689], ["O", 0.5574, 0.0244, 0.7471], ["La", 0.8341, 0.3285, 0.8258], ["Mg", 0.8996, 0.0549, 0.5551], ["La", 0.6113, 0.0124, 0.2374], ["O", 0.6697, 0.5057, 0.6338], ["O", 0.8655, 0.6737, 0.523], ["O", 0.3961, 0.2572, 0.3286], ["La", 0.2845, 0.59, 0.281], ["Mg", 0.1611, 0.738, 0.3876], ["O", 0.4767, 0.0676, 0.2898], ["O", 0.4644, 0.1344, 0.585], ["O", 0.1187, 0.8333, 0.6005], ["O", 0.8413, 0.1411, 0.2376], ["O", 0.1925, 0.2987, 0.7247], ["Mg", 0.5074, 0.2064, 0.5182], ["Mg", 0.7419, 0.7634, 0.7557], ["O", 0.4045, 0.2851, 0.6522], ["Mg", 0.5853, 0.3075, 0.6213], ["O", 0.2457, 0.9423, 0.3642], ["O", 0.407, 0.7053, 0.898], ["O", 0.3627, 0.8333, 0.5528], ["La", 0.5046, 0.5829, 0.5348], ["O", 0.3494, 0.158, 0.4745], ["O", 0.6265, 0.7186, 0.6041], ["La", 0.9804, 0.1098, 0.6874], ["O", 0.6558, 0.4418, 0.3495], ["O", 0.9448, 0.504, 0.7684], ["La", 0.0077, 0.8968, 0.3668], ["O", 0.0049, 0.3267, 0.6412], ["La", 0.4792, 0.5186, 0.6631], ["O", 0.696, 0.855, 0.2126], ["O", 0.1102, 0.1611, 0.4239], ["O", 0.3816, 0.6371, 0.7003], ["O", 0.3776, 0.4552, 0.3806], ["O", 0.8929, 0.2586, 0.4138], ["O", 0.1165, 0.8673, 0.7863], ["Mg", 0.9404, 0.136, 0.4525], ["O", 0.8959, 0.9552, 0.6153], ["La", 0.1698, 0.2496, 0.3446], ["O", 0.0762, 0.8596, 0.4504], ["O", 0.7555, 0.0178, 0.691], ["Mg", 0.8211, 0.1454, 0.3548], ["Mg", 0.2474, 0.0361, 0.822], ["Mg", 0.6906, 0.1759, 0.4361], ["O", 0.5093, 0.7426, 0.474], ["Mg", 0.5827, 0.2448, 0.3252], ["O", 0.5973, 0.8121, 0.7733], ["La", 0.3002, 0.7201, 0.6296], ["La", 0.1198, 0.7388, 0.5189], ["La", 0.1284, 0.2511, 0.8087], ["O", 0.4678, 0.5648, 0.2762], ["O", 0.1106, 0.0701, 0.8463], ["O", 0.1595, 0.0431, 0.6817], ["La", 0.4654, 0.9333, 0.3611], ["O", 0.7757, 0.3877, 0.4549], ["La", 0.0753, 0.8146, 0.7007], ["O", 0.8409, 0.7241, 0.7012], ["Mg", 0.2996, 0.2109, 0.7134], ["O", 0.5741, 0.5517, 0.7488], ["O", 0.5453, 0.1666, 0.3946], ["Mg", 0.7549, 0.1933, 0.5399], ["O", 0.1311, 0.0586, 0.296], ["O", 0.8081, 0.7257, 0.82], ["Mg", 0.5208, 0.9974, 0.582], ["O", 0.9306, 0.2358, 0.5131], ["Mg", 0.6931, 0.9089, 0.6289], ["O", 0.085, 0.4124, 0.8663], ["O", 0.9788, 0.8065, 0.2276], ["Mg", 0.8956, 0.8165, 0.4743], ["O", 0.294, 0.4253, 0.4927], ["O", 0.3652, 0.2001, 0.781], ["O", 0.715, 0.0413, 0.5792], ["Mg", 0.4677, 0.8397, 0.7208], ["Mg", 0.4944, 0.4541, 0.3226], ["La", 0.2999, 0.5749, 0.4288], ["O", 0.9751, 0.5566, 0.665], ["O", 0.9162, 0.506, 0.2552], ["La", 0.1315, 0.3747, 0.5666], ["Mg", 0.87, 0.3865, 0.6258], ["La", 0.5123, 0.3492, 0.4208], ["O", 0.5871, 0.0889, 0.4983], ["O", 0.9123, 0.0486, 0.3369], ["O", 0.606, 0.8786, 0.3058], ["O", 0.3483, 0.4641, 0.8218], ["Mg", 0.2745, 0.5656, 0.8559], ["O", 0.3158, 0.8413, 0.4433], ["Mg", 0.9022, 0.6735, 0.2806], ["La", 0.2381, 0.0767, 0.601], ["La", 0.5272, 0.8998, 0.8436], ["O", 0.0785, 0.5582, 0.4249], ["La", 0.0819, 0.4627, 0.7183], ["O", 0.0694, 0.5245, 0.531], ["O", 0.7909, 0.8015, 0.411], ["O", 0.7275, 0.0938, 0.8331], ["O", 0.9924, 0.688, 0.3455], ["O", 0.3816, 0.9801, 0.8268], ["Mg", 0.5001, 0.1339, 0.7793], ["Mg", 0.3055, 0.0695, 0.3069], ["O", 0.2631, 0.793, 0.7116], ["Mg", 0.9616, 0.4027, 0.472], ["La", 0.9336, 0.9949, 0.2485], ["O", 0.6484, 0.3219, 0.7823], ["O", 0.6826, 0.9955, 0.4032], ["H", 0.9162, 0.5191, 0.2196], ["H", 0.3399, 0.7947, 0.2026], ["H", 0.6811, 0.8159, 0.1798], ["H", 0.0366, 0.8057, 0.2019], ["H", 0.7335, 0.471, 0.9064], ["H", 0.07, 0.3879, 0.9011], ["H", 0.8239, 0.6564, 0.8327], ["H", 0.433, 0.6906, 0.9303]]}, "structure_after_r2scan": {"lattice_angstrom": [[11.46, 0.0, 0.0], [-5.73, 9.924, 0.0], [0.0, 0.0, 26.769]], "sites_fractional": [["Mo", 0.232, 0.7027, 0.0508], ["Se", 0.8976, 0.3701, 0.9892], ["Se", 0.8969, 0.3686, 0.1139], ["Mo", 0.3979, 0.0372, 0.0506], ["Se", 0.0645, 0.7024, 0.9891], ["Se", 0.0666, 0.7037, 0.1131], ["Mo", 0.2311, 0.2024, 0.0506], ["Se", 0.8981, 0.8695, 0.989], ["Se", 0.9014, 0.8727, 0.1135], ["Mo", 0.3955, 0.5331, 0.0507], ["Se", 0.0638, 0.2029, 0.9889], ["Se", 0.0646, 0.2018, 0.1133], ["Mo", 0.564, 0.87, 0.0505], ["Se", 0.229, 0.534, 0.9893], ["Se", 0.2308, 0.5357, 0.1135], ["Mo", 0.5647, 0.3701, 0.0515], ["Se", 0.2311, 0.036, 0.9882], ["Se", 0.2318, 0.0368, 0.113], ["Mo", 0.734, 0.7041, 0.0527], ["Se", 0.3985, 0.3687, 0.9883], ["Se", 0.3964, 0.368, 0.1132], ["Mo", 0.8975, 0.0362, 0.0509], ["Se", 0.5685, 0.7023, 0.991], ["Se", 0.5599, 0.6996, 0.1119], ["Mo", 0.7306, 0.2033, 0.0509], ["Se", 0.3976, 0.8701, 0.9883], ["Se", 0.3986, 0.8714, 0.1124], ["Mo", 0.8984, 0.5363, 0.0519], ["Se", 0.5647, 0.2044, 0.9885], ["Se", 0.5642, 0.2027, 0.1133], ["Mo", 0.0655, 0.8704, 0.0509], ["Se", 0.7328, 0.5386, 0.9907], ["Se", 0.7317, 0.536, 0.1145], ["Mo", 0.0633, 0.3688, 0.0518], ["Se", 0.731, 0.0368, 0.9885], ["Se", 0.7301, 0.0366, 0.1125], ["Mg", 0.6848, 0.8656, 0.4514], ["O", 0.2902, 0.7027, 0.355], ["La", 0.8665, 0.4601, 0.3723], ["O", 0.4903, 0.8977, 0.6512], ["O", 0.09, 0.3774, 0.2946], ["La", 0.7536, 0.476, 0.7189], ["La", 0.8273, 0.7142, 0.6121], ["O", 0.8899, 0.9664, 0.769], ["Mg", 0.2608, 0.9842, 0.4384], ["Mg", 0.6292, 0.7312, 0.2655], ["Mg", 0.9591, 0.8925, 0.8187], ["O", 0.8453, 0.954, 0.4926], ["Mg", 0.7467, 0.4677, 0.5182], ["O", 0.33, 0.5339, 0.5968], ["O", 0.3776, 0.7772, 0.229], ["Mg", 0.909, 0.3215, 0.2655], ["O", 0.1172, 0.1579, 0.5517], ["O", 0.9238, 0.2405, 0.7661], ["Mg", 0.4513, 0.8807, 0.4927], ["Mg", 0.4161, 0.6032, 0.7736], ["La", 0.5134, 0.4045, 0.821], ["Mg", 0.2315, 0.7933, 0.7906], ["O", 0.5526, 0.4046, 0.5092], ["O", 0.8041, 0.786, 0.2984], ["Mg", 0.2145, 0.2177, 0.4861], ["Mg", 0.7334, 0.8745, 0.3514], ["Mg", 0.6297, 0.0837, 0.6865], ["O", 0.6968, 0.4223, 0.8765], ["O", 0.7369, 0.3374, 0.568], ["O", 0.3034, 0.6793, 0.8069], ["O", 0.7673, 0.2598, 0.3181], ["Mg", 0.7496, 0.0265, 0.7702], ["O", 0.6903, 0.2705, 0.6713], ["O", 0.5487, 0.0135, 0.7517], ["La", 0.8177, 0.3178, 0.8281], ["Mg", 0.8877, 0.0446, 0.5567], ["La", 0.6014, 0.0029, 0.2381], ["O", 0.6591, 0.4948, 0.6367], ["O", 0.8555, 0.6669, 0.5242], ["O", 0.3864, 0.2571, 0.336], ["La", 0.2951, 0.5831, 0.2874], ["Mg", 0.1509, 0.7376, 0.3886], ["O", 0.4711, 0.0687, 0.2892], ["O", 0.4496, 0.1246, 0.5875], ["O", 0.1097, 0.824, 0.6031], ["O", 0.832, 0.1403, 0.2338], ["O", 0.1737, 0.2878, 0.7291], ["Mg", 0.4984, 0.1999, 0.5216], ["Mg", 0.7271, 0.7556, 0.759], ["O", 0.3896, 0.2783, 0.6548], ["Mg", 0.5696, 0.2968, 0.6246], ["O", 0.2401, 0.9433, 0.3658], ["O", 0.4038, 0.6857, 0.9021], ["O", 0.3512, 0.8255, 0.555], ["La", 0.4924, 0.5768, 0.5354], ["O", 0.3436, 0.1521, 0.4755], ["O", 0.6153, 0.7072, 0.6058], ["La", 0.9653, 0.0983, 0.6888], ["O", 0.6503, 0.4398, 0.349], ["O", 0.9318, 0.4938, 0.7719], ["La", 0.0008, 0.8959, 0.3674], ["O", 0.9923, 0.3149, 0.6424], ["La", 0.4681, 0.5134, 0.6643], ["O", 0.698, 0.8549, 0.2096], ["O", 0.1021, 0.1534, 0.4248], ["O", 0.3618, 0.6228, 0.7033], ["O", 0.3484, 0.4748, 0.3665], ["O", 0.8886, 0.2546, 0.4151], ["O", 0.098, 0.8525, 0.7915], ["Mg", 0.9349, 0.1317, 0.4548], ["O", 0.8854, 0.9443, 0.6167], ["La", 0.1596, 0.2489, 0.346], ["O", 0.0654, 0.8506, 0.4503], ["O", 0.7403, 0.0009, 0.6942], ["Mg", 0.815, 0.1444, 0.3562], ["Mg", 0.2314, 0.023, 0.8253], ["Mg", 0.6864, 0.1719, 0.4377], ["O", 0.5017, 0.7393, 0.4747], ["Mg", 0.5841, 0.2452, 0.3246], ["O", 0.5789, 0.7962, 0.7768], ["La", 0.2817, 0.7107, 0.6327], ["La", 0.111, 0.7324, 0.5202], ["La", 0.1068, 0.2322, 0.812], ["O", 0.4775, 0.5575, 0.2699], ["O", 0.0962, 0.0563, 0.8534], ["O", 0.146, 0.0348, 0.685], ["La", 0.4569, 0.9313, 0.3625], ["O", 0.7631, 0.3825, 0.4547], ["La", 0.0614, 0.8073, 0.7052], ["O", 0.8258, 0.7149, 0.7047], ["Mg", 0.2847, 0.2041, 0.7164], ["O", 0.5567, 0.538, 0.7515], ["O", 0.5463, 0.1646, 0.3938], ["Mg", 0.7427, 0.1828, 0.5423], ["O", 0.1287, 0.0602, 0.2944], ["O", 0.7887, 0.7162, 0.8254], ["Mg", 0.5059, 0.9873, 0.5864], ["O", 0.9183, 0.2283, 0.5147], ["Mg", 0.6804, 0.8963, 0.6307], ["O", 0.0681, 0.3983, 0.8692], ["O", 0.9686, 0.8004, 0.2235], ["Mg", 0.8858, 0.8096, 0.475], ["O", 0.2856, 0.4206, 0.4907], ["O", 0.3464, 0.1851, 0.7838], ["O", 0.7, 0.0293, 0.5813], ["Mg", 0.4546, 0.8277, 0.7239], ["Mg", 0.4884, 0.4522, 0.3228], ["La", 0.2887, 0.5782, 0.4299], ["O", 0.9618, 0.5455, 0.6673], ["O", 0.8982, 0.4999, 0.2538], ["La", 0.1206, 0.3668, 0.5673], ["Mg", 0.855, 0.3741, 0.6281], ["La", 0.5116, 0.3354, 0.4224], ["O", 0.5786, 0.0845, 0.4988], ["O", 0.9042, 0.0481, 0.3351], ["O", 0.5953, 0.8675, 0.3035], ["O", 0.33, 0.4462, 0.8258], ["Mg", 0.2594, 0.5496, 0.8596], ["O", 0.3078, 0.8368, 0.4454], ["Mg", 0.8955, 0.6727, 0.2795], ["La", 0.2234, 0.0673, 0.6039], ["La", 0.5147, 0.8879, 0.8444], ["O", 0.067, 0.5568, 0.4258], ["La", 0.0664, 0.4494, 0.7209], ["O", 0.0614, 0.5186, 0.5309], ["O", 0.7844, 0.8007, 0.4101], ["O", 0.7153, 0.081, 0.8395], ["O", 0.9853, 0.6873, 0.3446], ["O", 0.3655, 0.9662, 0.8298], ["Mg", 0.4828, 0.1199, 0.7813], ["Mg", 0.3018, 0.0729, 0.3096], ["O", 0.2496, 0.7847, 0.7158], ["Mg", 0.9512, 0.3976, 0.473], ["La", 0.932, 0.9983, 0.2495], ["O", 0.6317, 0.3074, 0.7847], ["O", 0.6749, 0.9902, 0.4017], ["H", 0.9006, 0.5164, 0.2183], ["H", 0.3098, 0.7835, 0.2099], ["H", 0.6836, 0.8148, 0.1771], ["H", 0.038, 0.8054, 0.202], ["H", 0.7341, 0.4823, 0.9044], ["H", 0.0473, 0.3646, 0.9029], ["H", 0.8091, 0.6461, 0.8332], ["H", 0.4631, 0.6582, 0.9166]]}, "definitions": "The barrier for holes is the channel's valence edge less the insulator's, and that for electrons is the insulator's conduction edge less the channel's. By our own rule, the glass's valence edge passes over one filled level for every 20 anions, which in oxides usually puts it 0.2 to 0.7 eV under the highest, and with nitrogen can put it further. Its conduction edge passes over up to as many empty levels that are spread over fewer than ten atoms.", "run_times": ["r²SCAN and HSE06 on the channel in our DFT code, 2 runs (3 to 12 atoms): 10 to 58 s each on 16 vCPUs (AMD EPYC).", "melt, quench and vibrations of the glass with PET-MAD, 6 runs (110 atoms): 2,169 to 2,348 s each on 4 vCPUs (AMD EPYC).", "r²SCAN relaxation of the glass in our DFT code, 6 runs (110 atoms): 108 to 551 s each on 16 vCPUs (AMD EPYC).", "levels of the glass in our DFT code, once with HSE06 and twice with dielectric-dependent PBE0, 6 runs (110 atoms): 311 to 497 s each on 16 vCPUs (AMD EPYC).", "melt and quench of the film with PET-MAD, 16 runs (144 atoms): 2,261 to 2,611 s each on 4 vCPUs (AMD EPYC).", "relaxation of the sheet on the film with PET-MAD and D3, 16 runs (180 atoms): 464 to 1,614 s each on 4 vCPUs (AMD EPYC).", "r²SCAN+rVV10 relaxation of the stack in our DFT code, 16 runs (180 atoms): 114 to 231 s each on 16 vCPUs (AMD EPYC)."]}